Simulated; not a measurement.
{"formula": "PaPuO6", "space_group": "I4/m", "property": "band gap", "method": {"name": "HSE06, without phonons or spin–orbit coupling", "program": "dft", "known_error": "We have no test on such magnets, and in our tests on four magnetic dioxides of actinides HSE06 missed the measured gap by 0.3 eV on average."}, "notes": ["Whether the gap is direct is judged in the zone of the magnetic cell, which is twice as large as the crystal's primitive cell and folds its bands.", "Spin–orbit coupling, which is left out, splits a partly filled f shell, and may change this gap markedly.", "The remaining notes are on the crystal's structure and ground state.", "Few compounds of Pa have been made, so a missing competing phase is likelier than usual.", "A partly filled 5f shell has several states in r²SCAN, and a calculation can end in one that is up to 0.1 eV per atom above the lowest, with another gap and another ranking of the magnetic orders.", "r²SCAN puts the filled 5f levels of plutonium too high and the empty ones too low, so the real gap may be much wider than r²SCAN's, as it was by 1.5 to 2 eV in our tests of three dioxides.", "r²SCAN can choose the wrong magnetic order, or give one to a crystal that really has none."], "caution": "The crystal's structure or ground state is in some doubt; see the notes after the results.", "structure": {"cell": {"a": 5.867, "c": 8.359}, "sites": [["Pa", "2a", 0, 0, 0], ["Pu", "2b", 0, 0, 0.5], ["O", "4e", 0, 0, 0.2345], ["O", "8h", 0.2363, 0.3129, 0]], "relaxed_in": "r²SCAN", "starting_structure": "a calculated one from the Alexandria database"}, "values": {"band_gap_eV": 2.61, "gap_type": "indirect", "least_direct_gap_eV": 2.65, "band_gap_with_spin_orbit_eV": null}, "ground_state": {"method": "r²SCAN", "program": "dft", "energy_above_hull_meV_per_atom": 129, "band_gap_eV": 1.53, "band_gap_with_spin_orbit_eV": 1.07, "magnetic_order": "antiferromagnetic"}, "notes_on_the_results": {"notes": ["HSE06 with spin–orbit coupling isn't set up here for magnets. The change that the coupling makes in r²SCAN would leave a gap of 2.15 eV, but what it does to this partly filled shell there needn't hold in HSE06.", "The remaining notes are on the crystal's structure and ground state.", "The ground state's moments on plutonium are the spins alone, without the orbital moments that spin–orbit coupling brings. The real moments on plutonium, and their order, may be quite different, or they may vanish."]}, "run_times": {"this_property": ["HSE06 single point with band energies, 2 runs (16 atoms, 24 k-points, bands at 4 k-points, spin-polarised): 6.7 to 8.3 min each on 16 vCPUs (Intel Xeon).", "PBEsol+U single point, 2 runs (16 atoms, 12 k-points, spin-polarised): 38 to 54 s each on 4 vCPUs (Intel Xeon).", "PBEsol+U search for the lowest filling of the orbitals (16 atoms, 12 k-points, spin-polarised, light settings): 62 s on 4 vCPUs (Intel Xeon).", "Together these used 4.2 vCPU-hours."]}}